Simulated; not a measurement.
{"material": "amorphous ZrO₂", "defect": "interstitial Zn", "method": "These results are calculated by density functional theory, in the hybrid HSE06 unless a key names another functional. The film is modelled by 6 periodic cells, with no surface, which were chosen from 12 for a low energy and a wide gap. First the learned potential PET-MAD-S 1.6 quenched them from the melt at about 70 K/ps, with springs to keep hot anions from pairing. r²SCAN then aged each by keeping whichever of over 100 local disturbances lowered it, and r²SCAN+rVV10 relaxed it to zero stress. Plain r²SCAN then relaxed its atoms once more. Each site is a random hollow of a cell. The film only relaxes about the defect, and isn't melted or annealed with it, so an impurity that was there during growth may be bonded otherwise. The search can move the defect by a bond or more, and to another place at each charge. Our plane-wave PAW DFT code relaxed each charge at fixed volume and spin, first in r²SCAN (500 eV) from distorted starts and from the neighbouring charges' structures, and then in HSE06 (450 eV) from the best of those, at Γ. Spin–orbit coupling and zero-point motion are left out. Charged cells have Kumagai and Oba's correction, and vertical levels that of Gake et al., both in our own code, with the film's dielectric constants from perturbation theory in r²SCAN, at Γ in one to three of its cells.", "known_error": "In our tests, mostly on vacancies, H and main-group guests in oxides and nitrides, a site's thermodynamic level in HSE06 moved by 0.05 eV in VASP at the same structures (root mean square), by 0.2 in a cell four times as large, and by 0.2 with 60% more starts, which moved a mean of six sites by 0.1. Most hardly moved, and a few by 1 eV or more. Those starts moved HSE06's vertical levels by 0.4 eV, and formation energies in both HSE06 and r²SCAN by 0.2, apart from two sites in Si₃N₄. Where we compared them, HSE06's gaps of such cells lay from about 1.5 eV under measured ones (SiO₂ and AlN) to about 1 over (Nb₂O₅), so whether a level near an edge is in a real film's gap isn't settled.", "check_against_measurements": "In HSE06, eleven vertical levels in amorphous oxides were 0.9 eV from measured absorption, photoemission and detrapping energies (root mean square), which misses our bar of 0.6, though an absorption also has the attraction that these leave out. The error in a change was 1.2 eV, against 2.1 for predicting none. HSE06's thermodynamic levels in two silicate glasses failed against redox potentials in melts: under 80% of pairs were in order, and changes were worse than predicting none. A melt compensates each charge and these cells don't, and the errors follow the defect's charge, by about 1 eV for each unit.", "definitions": "A level is the Fermi level at which two relaxed charges are equal in energy, whatever barrier lies between them. A vertical level keeps the atoms of its first charge, and has no attraction between electron and hole. Each method's edges are its own highest filled and lowest empty levels of the same cell with nothing added. They can be tail states, and they and the film's own traps can lie on the miscoordinated atoms that a fast quench leaves. U is the level at which a charge gains an electron less that at which it loses one. It is given only at sites where every carrier is on or beside the defect, and the spin on the Zn changes in both steps with no bond between anions made or broken, so its mean needn't be the difference of the mean levels. A carrier counts as spread if under about half of it lies in a sphere of 15 atoms' volume. So small a cell can't hold a shallow, hydrogen-like state. A state with no unpaired electron is spin-restricted. Each method has its own state of each charge, which is the lowest that it found, except that one with a spread carrier has to be 0.7 eV lower to count, and one with a carrier trapped elsewhere 0.5 eV. Charges that weren't tried can be lower, as the film itself can trap further carriers. A bond is any contact within 0.45 Å of the covalent radii's sum that no third atom bridges at over 80°. Formation energies have the Fermi level at the method's own valence edge, and exchange atoms with hcp Zn. They leave out what the glass itself gained, where undoing the defect shows a gain. If the Zn held all the change, its formal valence would be the charge. An atom's spin or share is that in its Voronoi cell.", "charges_tried": ["+2", "+1", "0"], "site": "1 of 6", "place_angstrom": [7.17, 5.67, 4.62], "the_host_cells_atoms_by_number_of_bonds_in_r2scan": {"O": {"2": 1, "3": 48, "4": 23}, "Zr": {"5": 1, "6": 12, "7": 23}}, "structure_before_relaxing_made_from_the_r2scan_host": {"lattice_angstrom": [[10.781, -0.243, 0.271], [-0.239, 11.402, 0.036], [0.272, 0.034, 10.858]], "positions_angstrom": {"O1": [11.08, 0.84, 10.55], "O2": [0.97, 1.37, 7.25], "O3": [10.12, 6.13, 8.56], "O4": [5.57, 4.63, 1.1], "O5": [1.54, 9.35, 1.35], "O6": [9.0, 8.12, 9.72], "O7": [5.75, 11.24, 7.45], "O8": [2.54, 5.81, 5.42], "O9": [9.94, 6.13, 0.72], "O10": [10.01, 3.56, 1.99], "O11": [0.52, 10.02, 9.43], "O12": [8.1, 4.27, 5.64], "O13": [11.04, 8.69, 3.85], "O14": [5.45, 4.95, 3.89], "O15": [10.36, 9.97, 7.36], "O16": [4.99, 7.62, 0.93], "O17": [-0.52, 7.84, 6.15], "O18": [5.62, 1.86, 1.36], "O19": [8.41, 4.07, 10.84], "O20": [6.07, 11.73, 3.92], "O21": [2.15, 5.17, 8.2], "O22": [10.06, 2.67, 4.63], "O23": [7.68, 6.67, 6.72], "O24": [0.89, 3.88, 10.21], "O25": [4.41, 1.62, 6.08], "O26": [2.54, 5.73, 0.32], "O27": [3.29, 10.88, 4.7], "O28": [9.12, -0.2, 4.6], "O29": [1.23, 0.35, 2.14], "O30": [2.76, -0.11, 10.47], "O31": [3.28, 3.02, 0.6], "O32": [5.83, 7.79, 3.59], "O33": [5.27, 1.02, 9.83], "O34": [-0.43, 5.56, 4.37], "O35": [0.93, 6.89, 2.11], "O36": [8.14, 5.87, 2.97], "O37": [4.39, 6.22, 8.71], "O38": [1.71, 8.08, 8.19], "O39": [9.53, 9.22, 1.45], "O40": [6.79, 6.54, 9.44], "O41": [3.18, 8.34, 5.77], "O42": [7.19, 1.91, 5.92], "O43": [7.02, 2.24, 8.62], "O44": [8.09, 4.61, 8.17], "O45": [1.83, 4.36, 2.76], "O46": [7.95, 9.43, 6.35], "O47": [5.34, 3.95, 9.29], "O48": [3.11, 2.7, 8.68], "O49": [8.62, 0.52, 7.54], "O50": [9.14, 12.41, 2.06], "O51": [3.34, 8.42, 10.37], "O52": [5.46, 3.86, 6.73], "O53": [7.6, 7.27, 0.99], "O54": [1.35, 13.51, 4.16], "O55": [4.26, 8.84, 8.1], "O56": [7.71, 1.47, 0.09], "O57": [8.6, 8.17, 4.15], "O58": [2.2, 3.26, 6.22], "O59": [4.01, -0.4, 2.04], "O60": [6.9, -1.09, 1.78], "O61": [2.76, 11.06, 7.49], "O62": [4.19, 2.66, 3.62], "O63": [8.66, 10.75, 9.94], "O64": [9.89, 2.33, 8.91], "O65": [3.8, 6.16, 2.57], "O66": [6.35, 9.64, 9.93], "O67": [5.17, 6.74, 6.21], "O68": [7.3, 2.79, 3.3], "O69": [0.91, -0.24, 4.74], "O70": [3.38, 8.62, 3.16], "O71": [10.54, 3.9, 6.92], "O72": [5.75, 9.67, 5.21], "Zr73": [6.19, 6.28, 2.16], "Zr74": [4.95, 2.17, 7.93], "Zr75": [7.76, 9.18, 0.33], "Zr76": [7.16, 0.15, 9.12], "Zr77": [3.02, 6.83, 7.28], "Zr78": [8.75, 6.02, 10.06], "Zr79": [9.77, 7.43, 2.54], "Zr80": [0.27, 10.77, 0.55], "Zr81": [10.62, 0.96, 3.77], "Zr82": [2.57, 9.82, 9.11], "Zr83": [2.13, -1.22, 3.24], "Zr84": [5.73, 3.05, 4.8], "Zr85": [5.13, 9.99, 3.16], "Zr86": [10.4, 0.12, 8.64], "Zr87": [6.22, 5.5, 7.68], "Zr88": [3.86, 4.08, 2.33], "Zr89": [1.07, 3.33, 8.03], "Zr90": [9.64, 2.4, 0.26], "Zr91": [5.27, 7.92, 9.79], "Zr92": [7.38, -0.11, 5.74], "Zr93": [3.96, 6.89, 4.46], "Zr94": [7.01, 7.96, 5.35], "Zr95": [8.51, 2.8, 7.26], "Zr96": [2.76, 7.63, 1.37], "Zr97": [10.51, 8.19, 8.39], "Zr98": [3.4, 4.5, 9.7], "Zr99": [1.14, 4.1, 4.72], "Zr100": [0.68, 5.1, 1.08], "Zr101": [4.07, 1.07, 11.47], "Zr102": [4.12, 10.05, 6.43], "Zr103": [8.82, 4.11, 3.72], "Zr104": [6.63, 3.13, 10.69], "Zr105": [2.4, 1.22, 5.74], "Zr106": [7.3, 1.0, 2.21], "Zr107": [9.49, 5.68, 6.56], "Zr108": [9.9, 9.42, 5.4], "Zn109": [7.17, 5.67, 4.62]}}, "gap_in_hse06_ev": 5.28, "gap_in_r2scan_ev": 4.11, "levels": [{"charges": "+2/+1", "above_valence_edge_in_hse06_ev": 4.67, "below_conduction_edge_in_hse06_ev": 0.61, "above_valence_edge_in_r2scan_ev": 4.16, "notes_on_hse06": ["Here a carrier lies mainly on the film's atoms beyond the defect's first neighbours at charge +1, in a trap that the film has anyway or that the defect made."]}, {"charges": "+1/0", "above_valence_edge_in_hse06_ev": 4.01, "below_conduction_edge_in_hse06_ev": 1.27, "above_valence_edge_in_r2scan_ev": 2.75, "notes_on_hse06": ["Here a carrier lies mainly on the film's atoms beyond the defect's first neighbours at charge +1, in a trap that the film has anyway or that the defect made."]}, {"charges": "+2/0", "above_valence_edge_in_hse06_ev": 4.34, "below_conduction_edge_in_hse06_ev": 0.94, "above_valence_edge_in_r2scan_ev": 3.46}], "vertical_levels": [{"from_charge": "0", "to_charge": "+1", "above_valence_edge_in_hse06_ev": 2.26, "below_conduction_edge_in_hse06_ev": 3.02}], "states_in_hse06": [{"charge": "+2", "unpaired_electrons": 0, "lowest_of_the_charges_tried_at_fermi_levels": "below 4.34 eV", "formation_energy_in_r2scan_ev": -3.86, "correction_included_in_hse06_ev": 0.56, "bonds_of_the_added_Zn": "O at 1.91, O at 2.03, O at 2.06, O at 2.06, O at 2.08 Å", "unpaired_electrons_tried_in_either_method": [0], "starts": {"HSE06": 2, "r²SCAN": 8}, "largest_force_ev_per_angstrom": 0.014, "relaxed_positions_of_atoms_that_moved_over_0.15_angstrom": {"O4": [5.57, 4.5, 1.21], "O5": [1.28, 9.21, 1.4], "O9": [10.04, 6.3, 0.84], "O10": [9.92, 3.69, 1.96], "O13": [11.32, 8.68, 4.04], "O14": [4.92, 3.99, 4.02], "O18": [5.8, 1.62, 1.27], "O27": [3.44, 10.84, 4.66], "O32": [5.81, 7.86, 3.43], "O35": [1.15, 6.81, 2.24], "O36": [7.35, 5.65, 3.54], "O39": [9.53, 9.44, 1.37], "O42": [7.05, 1.81, 5.86], "O46": [8.05, 9.31, 6.16], "O50": [9.37, 12.39, 1.98], "O52": [5.58, 3.94, 6.84], "O56": [7.85, 1.55, 0.1], "O57": [8.85, 8.12, 3.94], "O59": [4.02, -0.66, 1.95], "O62": [3.96, 1.98, 2.86], "O65": [3.98, 6.06, 2.65], "O67": [5.32, 6.52, 5.8], "O68": [7.38, 2.59, 3.23], "Zr73": [6.1, 6.31, 2.0], "Zr74": [4.98, 2.32, 7.89], "Zr77": [2.86, 6.83, 7.34], "Zr79": [10.34, 7.84, 2.43], "Zr80": [0.28, 10.98, 0.52], "Zr84": [5.44, 2.09, 4.32], "Zr88": [3.74, 3.95, 2.29], "Zr93": [3.8, 6.93, 4.47], "Zr94": [7.17, 7.86, 5.04], "Zr101": [4.14, 1.06, 11.66], "Zr105": [2.3, 1.2, 5.86], "Zr106": [7.53, 0.87, 2.1], "Zn109": [6.25, 4.85, 5.08]}}, {"charge": "+1", "unpaired_electrons": 1, "carriers": "some trapped elsewhere in the film", "formation_energy_in_r2scan_ev": 0.31, "correction_included_in_hse06_ev": 0.29, "bonds_of_the_added_Zn": "O at 1.91, O at 2.04, O at 2.06, O at 2.06, O at 2.08 Å", "atoms_with_most_spin": [{"atom": "Zr76", "spin": 0.21, "from_the_added_atom_angstrom": 6.3, "bonds": "O at 2.07, O at 2.14, O at 2.15, O at 2.17, O at 2.18, O at 2.33, O at 2.37 Å"}, {"atom": "Zr106", "spin": 0.18, "from_the_added_atom_angstrom": 5.3, "bonds": "O at 2.03, O at 2.10, O at 2.11, O at 2.17, O at 2.19, O at 2.22 Å"}, {"atom": "Zr75", "spin": 0.16, "from_the_added_atom_angstrom": 6.7, "bonds": "O at 2.06, O at 2.06, O at 2.08, O at 2.13, O at 2.13, O at 2.15 Å"}], "other_minima": [{"uncorrected_energy_over_this_in_hse06_ev": 0.55, "unpaired_electrons": 1, "carriers": "on or beside the defect"}], "unpaired_electrons_tried_in_either_method": [1], "starts": {"HSE06": 2, "r²SCAN": 15}, "largest_force_ev_per_angstrom": 0.014, "relaxed_positions_of_atoms_that_moved_over_0.15_angstrom": {"O4": [5.57, 4.49, 1.22], "O5": [1.27, 9.2, 1.4], "O8": [2.41, 5.88, 5.47], "O9": [10.03, 6.28, 0.85], "O13": [11.31, 8.67, 4.04], "O14": [4.93, 3.99, 4.01], "O18": [5.82, 1.58, 1.28], "O31": [3.37, 3.01, 0.47], "O35": [1.14, 6.8, 2.23], "O36": [7.35, 5.64, 3.55], "O39": [9.53, 9.44, 1.39], "O42": [7.05, 1.82, 5.85], "O46": [8.05, 9.31, 6.18], "O50": [9.36, 12.34, 1.95], "O52": [5.58, 3.92, 6.84], "O56": [7.85, 1.51, -0.03], "O57": [8.84, 8.11, 3.95], "O59": [4.02, -0.67, 1.96], "O60": [6.97, -1.3, 1.91], "O62": [3.96, 1.98, 2.84], "O65": [3.95, 6.05, 2.65], "O67": [5.3, 6.49, 5.84], "O68": [7.39, 2.56, 3.2], "Zr73": [6.1, 6.3, 2.01], "Zr77": [2.87, 6.84, 7.35], "Zr79": [10.32, 7.83, 2.43], "Zr80": [0.25, 10.99, 0.52], "Zr84": [5.49, 2.09, 4.28], "Zr88": [3.73, 3.95, 2.29], "Zr93": [3.8, 6.93, 4.48], "Zr94": [7.17, 7.86, 5.05], "Zr101": [4.13, 1.05, 11.67], "Zr106": [7.51, 0.75, 2.03], "Zn109": [6.24, 4.85, 5.1]}}, {"charge": "0", "unpaired_electrons": 0, "carriers": "on or beside the defect", "lowest_of_the_charges_tried_at_fermi_levels": "above 4.34 eV", "formation_energy_in_r2scan_ev": 3.06, "bonds_of_the_added_Zn": "O at 1.98, O at 2.17, Zr at 2.92, Zr at 2.94 Å", "other_minima": [{"uncorrected_energy_over_this_in_hse06_ev": 0.42, "unpaired_electrons": 0, "carriers": "some trapped elsewhere in the film"}], "unpaired_electrons_tried_in_either_method": [0, 2], "starts": {"HSE06": 2, "r²SCAN": 21}, "largest_force_ev_per_angstrom": 0.013, "relaxed_positions_of_atoms_that_moved_over_0.15_angstrom": {"O4": [5.66, 4.53, 1.32], "O14": [4.76, 4.03, 4.16], "O18": [5.8, 1.64, 1.26], "O32": [5.83, 7.95, 3.47], "O36": [8.36, 5.82, 2.79], "O50": [9.3, 12.36, 2.03], "O52": [5.58, 3.91, 6.82], "O56": [7.85, 1.53, 0.11], "O59": [4.04, -0.62, 1.99], "O62": [4.02, 2.03, 2.87], "O65": [3.96, 6.09, 2.66], "Zr84": [5.45, 2.2, 4.4], "Zr101": [4.14, 1.08, 11.68], "Zr106": [7.49, 0.89, 2.14], "Zn109": [6.26, 5.14, 4.83]}}]}